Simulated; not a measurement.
{"series": "Cl in place of O, in a stack of amorphous Al₂O₃ between Mo(110) electrodes with 6.2 more O per nm², by its depth", "what_changes": "its depth", "about": "These values are gathered from the members' own records, and the series may have further members that aren't given here. A pair of members is compared in the methods that have both. The methods disagree on it if two put it in opposite orders, each by more than any stated margin, and it's otherwise too close to tell if one is within that margin. Signs are counted likewise. A percentage is null where the mean size is within the margin. Agreement between methods doesn't show that they're right.", "quantities": [{"quantity": "the formation energy at the electrode's Fermi level, with atoms from their elements, in eV", "methods_and_checks": ["Plane-wave PAW DFT, with waves that fade out about a cutoff of 510 eV and end at 561, a shifted 2×2×1 k-mesh and 0.2 eV of Gaussian smearing, extrapolated to none. The meta-GGA r²SCAN relaxed all the atoms, and so did the screened hybrid HSE06 for a defect that was put over 3.5 Å into the oxide. The other values, with the meta-GGA LAK's and the GGA PBEsol's, are single points on r²SCAN's structures. Each functional's last run had a search for lower electronic states, and a free spin unless a note says otherwise. A hybrid gives the oxide the widest gap of these, and is the least suited to the metal. Against 10 measured barriers for electrons, in stacks with stoichiometric interfaces, HSE06 was 1.34 eV off on average (42% of their size), mostly too low. That failed our check, as it did no better between like cases than predicting no change. Against 8 measured barriers for electrons, in stacks with oxidised interfaces, HSE06 was 0.80 eV off on average (25% of their size), mostly too low. That failed our check, as it did no better between like cases than predicting no change. A defect's shift of the barrier had the measured sign in 9 of 9 cases in HSE06, as a median over sites, though 7 of those medians were under 0.1 eV. No formation energy or size of a shift was checked. The members also differ in their sites' own bonding. The cell is neutral, so any charge on the defect comes from the electrodes, whose Fermi level sets it. Every value is for this cell's 8.9 × 10¹³ defects per cm², with no correction to a lone defect. Inside the oxide that density favours smaller charges, lowers a positive defect's levels and raises a negative one's. No value has vibrations or temperature. "], "members": [{"member": "1.5 Å from the electrode's outer plane at interface 1, where O150 had three Mo and one Al", "note": "In r²SCAN the bonding also changed over 5 Å from the defect (O147–Al217), which is particular to this model, and the bands' shifts include that dipole.", "HSE06": 2.97, "LAK": 3.29, "r²SCAN": 3.11, "PBEsol": 2.91}, {"member": "8.7 Å from the electrode's outer plane at interface 1, in the amorphous Al₂O₃, where O85 had three Al", "note": "Its charge state is +1 in HSE06, LAK and r²SCAN. In HSE06 and r²SCAN the bonding also changed over 5 Å from the defect (O115–Al122), which is particular to this model, and the bands' shifts include that dipole. By a continuum model that is good to about a factor of two, with a charge of +1 its periodic copies raise the formation energy by roughly 0.1 eV, against a lone defect's between the same electrodes.", "HSE06": 4.21, "LAK": 4.55, "r²SCAN": 4.37}], "agreement": {"margin": 0.05, "all methods": {"on_each_member's_sign": {"agree": 2, "disagree": 0}, "on_each_pair's_order": {"agree": 1, "disagree": 0}}, "LAK against HSE06": {"on_each_member's_sign": {"agree": 2, "disagree": 0}, "on_each_pair's_order": {"agree": 1, "disagree": 0}, "mean_difference": 0.33, "mean_absolute_difference_as_percent_of_the_mean_size": 9.2, "mean_absolute_difference_in_changes_between_members_as_percent_of_their_mean_size": 1.6}, "r²SCAN against HSE06": {"on_each_member's_sign": {"agree": 2, "disagree": 0}, "on_each_pair's_order": {"agree": 1, "disagree": 0}, "mean_difference": 0.15, "mean_absolute_difference_as_percent_of_the_mean_size": 4.2, "mean_absolute_difference_in_changes_between_members_as_percent_of_their_mean_size": 1.6}}}]}